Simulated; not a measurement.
{"formula": "ZnSiP2", "space_group": "I-42d", "property": "elastic stiffness", "method": {"name": "r²SCAN, from the stresses under strains of about 1% with the atoms relaxed, at 0 K", "program": "dft", "known_error": "In our tests of r²SCAN on semiconductors and insulators without moments, the bulk modulus was typically 6% from the measured one (167 crystals), and the shear modulus 4%, mostly too high (57)."}, "notes": ["The constants are the independent ones, in Voigt's notation, with x along a and y in the plane of a and b.", "The first three moduli are a polycrystal's, as Hill's means of Reuss's and Voigt's bounds, and they give the sound speeds and the Debye temperature. The hydrostatic bulk modulus is a single crystal's, in the limit of zero pressure. The minimum conductivity is Cahill's estimate of what vibrations alone would carry in the same solid fully disordered, at high temperature, and isn't the crystal's.", "An elastically stable crystal can still have unstable vibrations.", "The remaining notes are on the crystal's structure and ground state.", "The gap in r²SCAN is typically 20 to 30% too narrow, by our tests."], "values": {"bulk_modulus_GPa": 93.7, "shear_modulus_GPa": 59.9, "young_modulus_GPa": 148, "poisson_ratio": 0.24, "elastically_stable": true, "elastic_constants_GPa": {"C11": 149, "C12": 62.3, "C13": 67.9, "C33": 148, "C44": 77.6, "C66": 75.2}, "density_g_per_cm3": 3.41, "hydrostatic_bulk_modulus_GPa": 93.7, "bulk_modulus_bounds_GPa": [93.7, 93.7], "shear_modulus_bounds_GPa": [57.2, 62.7], "universal_anisotropy_index": 0.48, "bulk_over_shear_modulus": 1.56, "young_moduli_along_x_y_z_GPa": [110, 110, 105], "linear_compressibilities_along_x_y_z_per_TPa": [3.62, 3.62, 3.43], "longitudinal_sound_speed_km_per_s": 7.13, "transverse_sound_speed_km_per_s": 4.19, "mean_sound_speed_km_per_s": 4.65, "debye_temperature_K": 519, "minimum_lattice_thermal_conductivity_W_per_m_K": 1.2}, "measured": ["Measured: Debye temperature 445 K (chalcopyrite, calorimetric, 0 K value, low-temperature specific heat).", "Measured: Debye temperature 445.2 K (calorimetric, extrapolated to 0 K).", "Measured: bulk modulus 97.5 GPa (powder).", "Measured: density 3.39 g/cm³ (X-ray)."], "structure": {"cell": {"a": 5.377, "c": 10.466}, "sites": [["Zn", "4a", 0, 0, 0], ["Si", "4b", 0, 0, 0.5], ["P", "8d", 0.2668, 0.25, 0.125]], "relaxed_in": "r²SCAN", "starting_structure": "a calculated one from the Open Quantum Materials Database"}, "ground_state": {"method": "r²SCAN", "program": "dft", "energy_above_hull_meV_per_atom": 0, "magnetic_order": "none"}, "run_times": {"this_property": ["r²SCAN relaxation in a fixed cell for the elastic constants, 2 runs (8 atoms, 147 k-points, 5 steps): 10 to 11 s each on 16 vCPUs (AMD EPYC).", "r²SCAN relaxation in a fixed cell for the elastic constants, 2 runs (8 atoms, 147 k-points, 5 steps): 23 s each on 4 vCPUs (AMD EPYC).", "Together these used 8.7 vCPU-minutes."]}}